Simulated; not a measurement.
{"formula": "Ba2Gd2O5", "space_group": "P4mm", "property": "surface energy and band edges", "of": {"face": "(1 0 0)", "terminations": ["Ba2O2, with Gd2O3 at 2.23 Å beneath it as cut", "Gd2O3, with Ba2O2 at 2.23 Å beneath it as cut"]}, "method": {"name": "r²SCAN on a slab, with HSE06 for the band edges that are marked so", "program": "dft", "known_error": "Magnets with a gap are untested, and on ten faces of other crystals ionisation energies were on average 0.8 eV too low in r²SCAN and 0.4 eV off in HSE06, and up to 1.7 and 1.1 too low."}, "notes": ["The slab was started in the crystal's magnetic order, and no other was tried at the face.", "The moments are sizes, for each element's outermost atoms, however deep those lie. Each is within a sphere whose radius is about 0.4 of its atom's shortest bond, so a change in that bond at the face changes the value by that alone.", "The cut breaks 13.1 Ba–O (2.66 to 3.18 Å) and 5.2 Gd–O (2.23 to 2.30 Å) bonds per nm², for the two new faces together.", "The slab's two sides differ, so its energy and stress are their means, and any pair of numbers is in the order of the terminations.", "The slab's atoms weren't shaken in DFT, so any distortion that orders the orbitals at the face may have been missed. In our tests with a U on six faces whose ions have a choice of orbitals, shaking lowered two surface energies, by 12 and 23%.", "The slab is bare and stoichiometric. A learned potential (PET-OMat, with Tb for Gd) chose its cut and starting positions, from which r²SCAN relaxed it, with its middle held. A reconstruction may have been missed.", "The remaining notes are on the crystal's structure and ground state.", "The gap in r²SCAN is typically 20 to 30% too narrow, by our tests.", "r²SCAN can choose the wrong magnetic order, or give one to a crystal that really has none."], "caution": "Some of these results are doubtful; see the notes after them.", "values": {"mean_surface_energy_J_per_m2": 0.7, "ionisation_energy_eV": [3.56, 4.03], "electron_affinity_eV": [0.84, 1.31], "ionisation_energy_hse06_eV": [4.4, 4.76], "electron_affinity_hse06_eV": [0.5, 0.86], "mean_tensile_surface_stress_averaged_over_directions_N_per_m": 0.4, "outer_atoms_move_out_from_slab_middle_A": [{"Ba": -0.2, "O": {"least": -0.31, "greatest": -0.03}}, {"Gd": -0.23, "O": {"least": -0.79, "greatest": -0.09}}], "moment_within_spheres_of_topmost_atoms_μB": [{"Gd": 6.79}, {"Gd": 6.78}], "their_moment_within_spheres_in_the_crystal_μB": [{"Gd": 6.79}, {"Gd": 6.79}]}, "structure": {"cell": {"a": 4.452, "c": 8.591}, "sites": [["Ba", "1a", 0, 0, 0], ["Ba", "1a", 0, 0, 0.4594], ["Gd", "1b", 0.5, 0.5, 0.1974], ["Gd", "1b", 0.5, 0.5, 0.6958], ["O", "1b", 0.5, 0.5, 0.9467], ["O", "2c", 0.5, 0, 0.2131], ["O", "2c", 0.5, 0, 0.6284]], "relaxed_in": "r²SCAN", "starting_structure": "a calculated one from the Alexandria database", "slab": {"atoms": 90, "thickness_A": 22.3, "surface_cell": {"a": 8.59, "b": 8.9, "gamma": 90.0}}}, "ground_state": {"method": "r²SCAN", "program": "dft", "energy_above_hull_meV_per_atom": 105, "magnetic_order": "antiferromagnetic"}, "notes_on_the_results": {"notes": ["The surface stress isn't converged with thickness: a thinner slab gives 0.7 N/m.", "The remaining notes are on the crystal's structure and ground state.", "Another structure of this formula, one built by analogy in space group Pbam, lies 55 meV per atom below the crystal."]}, "run_times": {"this_property": ["The learned potential PET-OMat, first guess at the structure, which DFT may not use (18 atoms): 12 s on 4 vCPUs (Intel Xeon).", "The learned potential PET-OMat, screening and relaxations of candidate slabs, 5 runs: from 65 s (at most 96 atoms, 1 face) to 5.5 min (at most 96 atoms, 10 faces) on 16 vCPUs, summing to 15 min.", "r²SCAN single point, 18 runs (spin-polarised): from 15 s (36 atoms, 3×3×3 k-mesh) to 14 min (108 atoms, 35 k-points, cell with vacuum) on 16 vCPUs (AMD EPYC), summing to 64 min.", "r²SCAN single point (18 atoms, 63 k-points, spin-polarised): 55 s on 4 vCPUs (AMD EPYC).", "r²SCAN single point (90 atoms, 49 k-points, spin-polarised, cell with vacuum): 13 min on 32 vCPUs (AMD EPYC).", "r²SCAN single point, 2 runs (18 atoms, spin-polarised): 17 s (54 k-points) and 30 s (48 k-points) on 4 vCPUs.", "r²SCAN relaxation in a fixed cell, 4 runs (4 k-points, spin-polarised, cell with vacuum): from 58 s (54 atoms, 6 steps) to 16 min (108 atoms, 20 steps) on 16 vCPUs (AMD EPYC), summing to 24 min.", "r²SCAN single point with band energies, 2 runs (spin-polarised, cell with vacuum): 5.5 min (90 atoms, 9 k-points, bands at 16 k-points) and 11 min (108 atoms, 12 k-points, bands at 14 k-points) on 16 vCPUs (AMD EPYC).", "r²SCAN single point with band energies (18 atoms, 32 k-points, bands at 1 k-point, spin-polarised): 17 s on 4 vCPUs (Intel Xeon).", "HSE06 single point (18 atoms, 32 k-points, spin-polarised): 32 s on 16 vCPUs (AMD EPYC).", "HSE06 single point (54 atoms, 4 k-points, spin-polarised, cell with vacuum): 4.0 min on 16 vCPUs (AMD EPYC).", "Together these used 40 vCPU-hours.", "These runs were for 5 cuts of its faces together."]}}